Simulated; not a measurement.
{"formula": "ScAs3O9", "space_group": "Cc", "property": "Seebeck coefficient against doping and temperature", "of": {"carriers": "electrons"}, "method": {"name": "Boltzmann equation at a constant relaxation time, on HSE06's bands with spin–orbit coupling, as our own script fitted them to its levels and r²SCAN's", "program": "The DFT code and BoltzTraP2 26.3.1", "known_error": "In our only tests with gaps over 1 eV in r²SCAN, on three oxides and TiCoSb, whose gaps reach 2.2 eV, it fell short of all 14 measured coefficients, typically by a third."}, "notes": ["BoltzTraP2 interpolated the bands from 150 k-points that symmetry leaves distinct, and misses further points near the edges by about 1 meV.", "Each mass is that of one parabolic band with as many electrons and the same conductivity or Seebeck coefficient.", "The values without an axis are for grains of all orientations side by side. In so low a symmetry the axes are the conductivity's principal ones, which are found anew at each doping and temperature.", "While one sign of carrier conducts, the coefficient depends on how the relaxation time changes with energy, and not on its length. The second set of values has scattering in proportion to the density of states, which in doped crystals missed measurements by more, nearly always falling short, and sometimes had the wrong sign.", "The highest power factor is sought among the dopings of 10¹⁷ to 10²¹ per cm³ that give the coefficient the carriers' own sign, and leave the Fermi level within 0.5 eV of the gap.", "Doping only moves the Fermi level in the static crystal's bands, which is crude at 10²¹ per cm³. Phonon drag and polarons are left out, and whether the crystal can be so doped or so heated isn't calculated.", "The remaining notes are on the crystal's structure and ground state.", "The gap in r²SCAN is typically 20 to 30% too narrow, by our tests."], "structure": {"cell": {"a": 14.098, "b": 6.803, "c": 10.083, "beta": 127.53}, "sites": [["Sc", "4a", 0, 0.2323, 0], ["As", "4a", 0.1373, 0.107, 0.8233], ["As", "4a", 0.2382, 0.4435, 0.7203], ["As", "4a", 0.3606, 0.0791, 0.6731], ["O", "4a", 0.0259, 0.1107, 0.8338], ["O", "4a", 0.1296, 0.0526, 0.1952], ["O", "4a", 0.1483, 0.3425, 0.7673], ["O", "4a", 0.1521, 0.3935, 0.0761], ["O", "4a", 0.2519, 0.2579, 0.6124], ["O", "4a", 0.2784, 0.0954, 0.0162], ["O", "4a", 0.3664, 0.488, 0.3941], ["O", "4a", 0.4019, 0.0255, 0.3474], ["O", "4a", 0.4621, 0.1721, 0.6605]], "relaxed_in": "r²SCAN", "starting_structure": "a calculated one from the Alexandria database"}, "values": {"net_doping_per_cm3": [1e+18, 1e+19, 1e+20, 1e+21], "seebeck_coefficient_microvolt_per_K": {"300 K": [-429, -237, -82, -17], "600 K": [-520, -324, -145, -29], "900 K": [-574, -377, -189, -43]}, "seebeck_coefficient_with_scattering_by_density_of_states_microvolt_per_K": {"300 K": [-377, -189, -50, 9], "600 K": [-466, -271, -97, 16], "900 K": [-516, -320, -134, 12]}, "seebeck_coefficient_by_axis_microvolt_per_K": {"best conducting": {"300 K": [-430, -237, -83, -22], "600 K": [-522, -326, -146, -38], "900 K": [-577, -380, -193, -56]}, "second": {"300 K": [-429, -236, -82, -12], "600 K": [-520, -324, -145, -20], "900 K": [-573, -376, -187, -32]}, "third": {"300 K": [-429, -236, -82, -15], "600 K": [-519, -323, -143, -26], "900 K": [-572, -375, -186, -39]}}, "conductivity_over_relaxation_time_1e18_per_ohm_m_s": {"300 K": [0.045, 0.44, 4.1, 26], "600 K": [0.042, 0.41, 3.9, 24], "900 K": [0.038, 0.38, 3.6, 21]}, "conductivity_over_relaxation_time_by_axis_1e18_per_ohm_m_s": {"best conducting": {"300 K": [0.047, 0.47, 4.4, 30], "600 K": [0.044, 0.44, 4.2, 28], "900 K": [0.041, 0.41, 3.9, 25]}, "second": {"300 K": [0.047, 0.47, 4.3, 27], "600 K": [0.044, 0.44, 4.1, 24], "900 K": [0.04, 0.4, 3.7, 21]}, "third": {"300 K": [0.04, 0.4, 3.7, 22], "600 K": [0.037, 0.37, 3.5, 20], "900 K": [0.034, 0.33, 3.1, 18]}}, "fermi_level_above_the_conduction_band_bottom_eV": {"300 K": [-0.06, 0.0, 0.12, 0.46], "600 K": [-0.19, -0.06, 0.1, 0.44], "900 K": [-0.33, -0.15, 0.06, 0.42]}, "conductivity_mass_in_electron_masses": {"300 K": [0.63, 0.64, 0.68, 1.1], "600 K": [0.68, 0.68, 0.72, 1.2], "900 K": [0.74, 0.74, 0.79, 1.3]}, "seebeck_mass_in_electron_masses": {"300 K": [0.61, 0.61, 0.62, 0.56], "600 K": [0.62, 0.62, 0.63, 0.48], "900 K": [0.62, 0.62, 0.63, 0.48]}, "highest_power_factor_over_relaxation_time_1e10_W_per_m_K2_s": {"300 K": 3.1, "600 K": 8.2, "900 K": 13}, "doping_at_that_power_factor_per_cm3": {"300 K": 4e+19, "600 K": 1e+20, "900 K": 2e+20}, "seebeck_coefficient_at_that_power_factor_microvolt_per_K": {"300 K": -137, "600 K": -142, "900 K": -156}, "gap_of_these_bands_eV": 5.4}, "ground_state": {"method": "r²SCAN", "program": "dft", "energy_above_hull_meV_per_atom": 20, "magnetic_order": "none"}, "notes_on_the_results": {"notes": ["The bands are r²SCAN's, corrected by a fit to HSE06's own levels at 36 k-points. Near the edges the fit misses a point that is left out of it by about 2 meV, on average.", "The bands have a gap of 5.40 eV, against a gap of 4.15 eV in r²SCAN with spin–orbit coupling.", "Within 0.3 eV of their bottom, the conduction bands have minima at Γ (one valley)."]}, "run_times": {"this_property": ["r²SCAN+SOC single point with band energies, 6 runs (26 atoms, 30 k-points): from 39 s (bands at 6 k-points) to 3.4 min (bands at 66 k-points) on 16 vCPUs (Intel Xeon), summing to 11 min.", "Gaussian-process model of a hybrid's correction to the bands, 3 runs: 2 s each on 4 vCPUs (AMD EPYC), summing to 6 s.", "HSE06+SOC single point with band energies, 5 runs (26 atoms, 12 k-points, bands at 6 k-points, light settings): 2.4 to 3.1 min each on 32 vCPUs (Intel Xeon), summing to 14 min.", "BoltzTraP2, band interpolation and Boltzmann transport (26 atoms, 42 bands, 150 irreducible k-points): 8 s on 4 vCPUs (AMD EPYC).", "BoltzTraP2, band interpolation and search for valleys (26 atoms, 42 bands, 150 irreducible k-points): 4 s on 4 vCPUs (AMD EPYC).", "Together these used 10 vCPU-hours."]}}